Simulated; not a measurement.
{"material": "β-AlIn₀.₂₅Ga₀.₇₅O₃/β-Al₀.₂₅Ga₁.₇₅O₃ on β-Al₀.₂₅Ga₁.₇₅O₃(010)", "family": "junctions of β-Ga₂O₃'s alloys", "design": {"substrate": "beta-Al0.25Ga1.75O3", "face": "010", "first": "beta-AlIn0.25Ga0.75O3", "second": "beta-Al0.25Ga1.75O3"}, "junction": "β-AlIn₀.₂₅Ga₀.₇₅O₃/β-Al₀.₂₅Ga₁.₇₅O₃ on β-Al₀.₂₅Ga₁.₇₅O₃(010)", "structure": "β-gallia", "substrate": "β-Al₀.₂₅Ga₁.₇₅O₃", "face": "(010)", "method": {"program": "dft", "version": "0.2.0 for most permittivities and relaxations of superlattices", "settings": "PAW at 520 eV. Each layer is relaxed in r²SCAN as a strained bulk crystal. Its band edges are those of a dielectric-dependent hybrid, which is PBE0 with its share of exact exchange set once to the inverse of the layer's electronic permittivity in r²SCAN. r²SCAN adds the shifts from a finer k-mesh and from spin–orbit coupling. The potentials at the atoms of an r²SCAN superlattice line up the two layers, whose middles are held while the interfaces relax, and the barriers are the mean of its two interfaces'."}, "check_against_measurements": {"summary": "The barrier for electrons was compared with 10 measured junctions of β-(Al,Ga)₂O₃ on β-Ga₂O₃ (Bhuiyan et al., 2020, 2021 and 2023; Wakabayashi et al., 2018), each a valence offset from photoemission plus measured gaps, with up to 52% Al, which was rounded to eighths. Its mean error was 0.07 eV in a value and 0.12 eV in a change between two junctions, but nine of the ten come from one laboratory and are uncertain by 0.15 to 0.2 eV, and four are on (100), which isn't offered here since its calculated value depends by up to 0.2 eV on where the alloy's cell is cut. The barrier for holes, on which the type of alignment rests, failed its check, and the face's effect, alloys with In or more Al, other substrates and the gaps are unchecked.", "properties": {"barrier for electrons": {"bar": "met", "least_change_taken_as_resolved": "0.2 eV"}}, "failed": {"barrier for holes": "an error in a change of 0.133 eV, against a bar of 0.06 and 0.125 for predicting no change"}}, "warnings": "An alloy is one small ordered cell, the interfaces are undoped, and the atoms don't vibrate. Whether a layer could be grown, or would relax its strain, separate or take another structure, is untested.", "definitions": "The barrier for electrons is the second layer's conduction edge less the first's, and that for holes is the first's valence edge less the second's. Of the four methods, the last is the result, and the only one that the check against measurements speaks of. The substrate only sets the lattice in the plane. Strain is positive under tension, against a lattice that in an alloy is interpolated linearly between calculated ones.", "barriers_from_the_first_layer_into_the_second_eV": {"r²SCAN": {"electrons": -0.332, "holes": 0.055}, "HSE06": {"electrons": -0.277, "holes": 0.031}, "dielectric-dependent hybrid": {"electrons": -0.357, "holes": -0.128}, "that hybrid with spin–orbit coupling": {"electrons": -0.357, "holes": -0.128}}, "calculated_alignment": "straddling (type I)", "layers": [{"material": "β-AlIn₀.₂₅Ga₀.₇₅O₃", "is_an_ordered_model_of_an_alloy": true, "strains_along_the_cell_vectors_in_the_plane_percent": [0.31, -0.12], "principal_strains_in_the_plane_percent": [-0.41, 0.43], "strain_along_the_growth_percent": -0.28, "mean_bonds_A": {"In–O": 2.127, "Al–O": 1.948, "Ga–O in tetrahedra": 1.838, "Al–O in tetrahedra": 1.793}, "electronic_permittivity_r2scan": 3.4, "share_of_exact_exchange": 0.295, "orbitals_of_the_edges_r2scan": {"valence": {"O 2p": 0.98, "Al 3p": 0.007}, "conduction": {"O 2s": 0.286, "O 2p": 0.092, "In 5s": 0.164, "Al 3s": 0.136, "Al 3p": 0.008, "Ga 4s": 0.297, "Ga 4p": 0.012}}, "gap_eV": {"r²SCAN": 3.488, "HSE06": 4.597, "dielectric-dependent hybrid": 5.794, "that hybrid with spin–orbit coupling": 5.795}, "structure_before_relaxing_A": {"symbols": ["O", "O", "O", "O", "O", "O", "O", "O", "O", "O", "O", "O", "In", "Al", "Al", "Al", "Ga", "Al", "Ga", "Ga"], "cell": [[5.785, 0.0, 0.0], [-2.9179, 11.843862, 0.0], [0.0, 0.0, 3.020814]], "positions": [[0.154896, 1.954237, 0.0], [2.752158, 2.048988, 0.0], [0.039466, 5.874555, 0.0], [2.827633, 5.969306, 0.0], [0.114941, 9.794874, 0.0], [2.712203, 9.889625, 0.0], [4.286583, 0.047375, 1.510407], [1.573892, 3.872943, 1.510407], [4.171153, 3.967694, 1.510407], [-1.304054, 7.876168, 1.510407], [1.293208, 7.970919, 1.510407], [-1.419484, 11.796486, 1.510407], [2.976424, 4.026913, 0.0], [-0.109324, 7.816949, 0.0], [1.349626, 1.895018, 1.510407], [1.517474, 9.948844, 1.510407], [4.336464, 1.065948, 0.0], [-1.469364, 10.777914, 0.0], [-0.010414, 4.855983, 1.510407], [2.877514, 6.987878, 1.510407]]}, "structure_after_relaxing_A": {"symbols": ["O", "O", "O", "O", "O", "O", "O", "O", "O", "O", "O", "O", "In", "Al", "Al", "Al", "Ga", "Al", "Ga", "Ga"], "cell": [[5.785, 0.0, 0.0], [-2.9179, 11.843862, 0.0], [0.0, 0.0, 3.012678]], "positions": [[0.176498, 1.754293, 0.0], [2.657552, 1.863103, 0.0], [0.093954, 6.029705, 0.0], [2.861644, 6.162378, 0.0], [0.085771, 9.820946, 0.0], [2.68775, 9.930282, 0.0], [4.258162, -0.052039, 1.506339], [1.436778, 3.743588, 1.506339], [4.356746, 3.918207, 1.506339], [-1.202362, 7.947504, 1.506339], [1.279169, 8.095946, 1.506339], [-1.466793, 11.677781, 1.506339], [2.945532, 4.044222, 0.0], [-0.057691, 7.914269, 0.0], [1.302965, 1.718046, 1.506339], [1.490755, 9.980506, 1.506339], [4.303889, 0.982245, 0.0], [-1.496187, 10.733077, 0.0], [0.038806, 4.969435, 1.506339], [2.918058, 7.205124, 1.506339]]}}, {"material": "β-Al₀.₂₅Ga₁.₇₅O₃", "is_an_ordered_model_of_an_alloy": true, "strains_along_the_cell_vectors_in_the_plane_percent": [0.0, 0.0], "principal_strains_in_the_plane_percent": [0.0, 0.0], "strain_along_the_growth_percent": -0.18, "mean_bonds_A": {"Al–O": 1.942, "Ga–O": 1.993, "Ga–O in tetrahedra": 1.843}, "electronic_permittivity_r2scan": 3.66, "share_of_exact_exchange": 0.273, "orbitals_of_the_edges_r2scan": {"valence": {"O 2p": 0.985, "Ga 4p": 0.005, "Ga 3d": 0.006}, "conduction": {"O 2s": 0.314, "O 2p": 0.026, "Al 3s": 0.039, "Ga 4s": 0.607, "Ga 4p": 0.013}}, "gap_eV": {"r²SCAN": 3.211, "HSE06": 4.351, "dielectric-dependent hybrid": 5.309, "that hybrid with spin–orbit coupling": 5.31}, "structure_before_relaxing_A": {"symbols": ["O", "O", "O", "O", "O", "O", "O", "O", "O", "O", "O", "O", "Al", "Ga", "Ga", "Ga", "Ga", "Ga", "Ga", "Ga"], "cell": [[5.785, 0.0, 0.0], [-2.9179, 11.843862, 0.0], [0.0, 0.0, 3.023]], "positions": [[0.154896, 1.954237, 0.0], [2.752158, 2.048988, 0.0], [0.039466, 5.874555, 0.0], [2.827633, 5.969306, 0.0], [0.114941, 9.794874, 0.0], [2.712203, 9.889625, 0.0], [4.286583, 0.047375, 1.5115], [1.573892, 3.872943, 1.5115], [4.171153, 3.967694, 1.5115], [-1.304054, 7.876168, 1.5115], [1.293208, 7.970919, 1.5115], [-1.419484, 11.796486, 1.5115], [2.976424, 4.026913, 0.0], [-0.109324, 7.816949, 0.0], [1.349626, 1.895018, 1.5115], [1.517474, 9.948844, 1.5115], [4.336464, 1.065948, 0.0], [-1.469364, 10.777914, 0.0], [-0.010414, 4.855983, 1.5115], [2.877514, 6.987878, 1.5115]]}, "structure_after_relaxing_A": {"symbols": ["O", "O", "O", "O", "O", "O", "O", "O", "O", "O", "O", "O", "Al", "Ga", "Ga", "Ga", "Ga", "Ga", "Ga", "Ga"], "cell": [[5.785, 0.0, 0.0], [-2.9179, 11.843862, 0.0], [0.0, 0.0, 3.017484]], "positions": [[0.157082, 1.990999, 0.0], [2.77587, 2.116999, 0.0], [0.026928, 5.853687, 0.0], [2.831387, 5.894978, 0.0], [0.114387, 9.785463, 0.0], [2.722528, 9.902598, 0.0], [4.29579, 0.057468, 1.508742], [1.608932, 3.893944, 1.508742], [4.114843, 3.992403, 1.508742], [-1.323788, 7.848258, 1.508742], [1.297678, 7.954128, 1.508742], [-1.413045, 11.827394, 1.508742], [2.962351, 4.040322, 0.0], [-0.109235, 7.778723, 0.0], [1.374997, 1.91109, 1.508742], [1.513877, 9.958215, 1.508742], [4.33982, 1.100389, 0.0], [-1.459147, 10.781283, 0.0], [-0.02691, 4.808947, 1.508742], [2.86665, 6.941329, 1.508742]]}}], "superlattice": {"thicknesses_A": {"β-Al₀.₂₅Ga₁.₇₅O₃": 10.6, "β-AlIn₀.₂₅Ga₀.₇₅O₃": 10.5}, "atoms_held": [2, 5, 9, 12, 16, 19, 22, 25, 29, 32, 36, 39, 44, 47, 50, 53, 58, 61, 64, 67, 71, 74, 78, 81, 85, 88, 93, 96, 100, 103, 107, 110, 113, 116, 121, 124, 127, 130, 135, 138], "structure_before_relaxing_A": {"symbols": ["O", "O", "O", "O", "O", "O", "O", "O", "O", "O", "O", "O", "O", "O", "O", "O", "O", "O", "O", "O", "O", "O", "O", "O", "O", "O", "O", "O", "O", "O", "O", "O", "O", "O", "O", "O", "O", "O", "O", "O", "O", "O", "Al", "Al", "Al", "Al", "Ga", "Ga", "Ga", "Ga", "Ga", "Ga", "Ga", "Ga", "Ga", "Ga", "Ga", "Ga", "Ga", "Ga", "Ga", "Ga", "Ga", "Ga", "Ga", "Ga", "Ga", "Ga", "Ga", "Ga", "O", "O", "O", "O", "O", "O", "O", "O", "O", "O", "O", "O", "O", "O", "O", "O", "O", "O", "O", "O", "O", "O", "O", "O", "O", "O", "O", "O", "O", "O", "O", "O", "O", "O", "O", "O", "O", "O", "O", "O", "O", "O", "In", "In", "In", "Al", "Al", "Al", "Al", "Al", "Al", "Al", "Al", "Al", "Al", "Al", "Ga", "Ga", "Ga", "Al", "Al", "Al", "Al", "Ga", "Ga", "Ga", "Ga", "Ga", "Ga", "Ga"], "cell": [[5.785, 0.0, 0.0], [-2.9179, 11.843862, 0.0], [0.0, 0.0, 21.105567]], "positions": [[0.157082, 1.990999, 0.0], [0.157082, 1.990999, 3.017484], [0.157082, 1.990999, 6.034968], [0.157082, 1.990999, 9.052452], [2.77587, 2.116999, 3.017484], [2.77587, 2.116999, 6.034968], [2.77587, 2.116999, 9.052452], [0.026928, 5.853687, 0.0], [0.026928, 5.853687, 3.017484], [0.026928, 5.853687, 6.034968], [0.026928, 5.853687, 9.052452], [2.831387, 5.894978, 3.017484], [2.831387, 5.894978, 6.034968], [2.831387, 5.894978, 9.052452], [0.114387, 9.785463, 0.0], [0.114387, 9.785463, 3.017484], [0.114387, 9.785463, 6.034968], [0.114387, 9.785463, 9.052452], [2.722528, 9.902598, 3.017484], [2.722528, 9.902598, 6.034968], [2.722528, 9.902598, 9.052452], [4.29579, 0.057468, 1.508742], [4.29579, 0.057468, 4.526226], [4.29579, 0.057468, 7.54371], [1.608932, 3.893944, 1.508742], [1.608932, 3.893944, 4.526226], [1.608932, 3.893944, 7.54371], [1.608932, 3.893944, 10.561194], [4.114843, 3.992403, 1.508742], [4.114843, 3.992403, 4.526226], [4.114843, 3.992403, 7.54371], [-1.323788, 7.848258, 1.508742], [-1.323788, 7.848258, 4.526226], [-1.323788, 7.848258, 7.54371], [-1.323788, 7.848258, 10.561194], [1.297678, 7.954128, 1.508742], [1.297678, 7.954128, 4.526226], [1.297678, 7.954128, 7.54371], [-1.413045, 11.827394, 1.508742], [-1.413045, 11.827394, 4.526226], [-1.413045, 11.827394, 7.54371], [-1.413045, 11.827394, 10.561194], [2.962351, 4.040322, 0.0], [2.962351, 4.040322, 3.017484], [2.962351, 4.040322, 6.034968], [2.962351, 4.040322, 9.052452], [-0.109235, 7.778723, 3.017484], [-0.109235, 7.778723, 6.034968], [-0.109235, 7.778723, 9.052452], [1.374997, 1.91109, 1.508742], [1.374997, 1.91109, 4.526226], [1.374997, 1.91109, 7.54371], [1.513877, 9.958215, 1.508742], [1.513877, 9.958215, 4.526226], [1.513877, 9.958215, 7.54371], [1.513877, 9.958215, 10.561194], [4.33982, 1.100389, 0.0], [4.33982, 1.100389, 3.017484], [4.33982, 1.100389, 6.034968], [4.33982, 1.100389, 9.052452], [-1.459147, 10.781283, 3.017484], [-1.459147, 10.781283, 6.034968], [-1.459147, 10.781283, 9.052452], [-0.02691, 4.808947, 1.508742], [-0.02691, 4.808947, 4.526226], [-0.02691, 4.808947, 7.54371], [2.86665, 6.941329, 1.508742], [2.86665, 6.941329, 4.526226], [2.86665, 6.941329, 7.54371], [2.86665, 6.941329, 10.561194], [0.176498, 1.754293, 12.067533], [0.176498, 1.754293, 15.080211], [0.176498, 1.754293, 18.092889], [2.657552, 1.863103, 12.067533], [2.657552, 1.863103, 15.080211], [2.657552, 1.863103, 18.092889], [2.657552, 1.863103, 0.0], [0.093954, 6.029705, 12.067533], [0.093954, 6.029705, 15.080211], [0.093954, 6.029705, 18.092889], [2.861644, 6.162378, 12.067533], [2.861644, 6.162378, 15.080211], [2.861644, 6.162378, 18.092889], [2.861644, 6.162378, 0.0], [0.085771, 9.820946, 12.067533], [0.085771, 9.820946, 15.080211], [0.085771, 9.820946, 18.092889], [2.68775, 9.930282, 12.067533], [2.68775, 9.930282, 15.080211], [2.68775, 9.930282, 18.092889], [2.68775, 9.930282, 0.0], [1.340262, 11.791823, 10.561194], [1.340262, 11.791823, 13.573872], [1.340262, 11.791823, 16.58655], [1.340262, 11.791823, 19.599228], [1.436778, 3.743588, 13.573872], [1.436778, 3.743588, 16.58655], [1.436778, 3.743588, 19.599228], [4.356746, 3.918207, 10.561194], [4.356746, 3.918207, 13.573872], [4.356746, 3.918207, 16.58655], [4.356746, 3.918207, 19.599228], [-1.202362, 7.947504, 13.573872], [-1.202362, 7.947504, 16.58655], [-1.202362, 7.947504, 19.599228], [1.279169, 8.095946, 10.561194], [1.279169, 8.095946, 13.573872], [1.279169, 8.095946, 16.58655], [1.279169, 8.095946, 19.599228], [-1.466793, 11.677781, 13.573872], [-1.466793, 11.677781, 16.58655], [-1.466793, 11.677781, 19.599228], [2.945532, 4.044222, 12.067533], [2.945532, 4.044222, 15.080211], [2.945532, 4.044222, 18.092889], [-0.057691, 7.914269, 12.067533], [-0.057691, 7.914269, 15.080211], [-0.057691, 7.914269, 18.092889], [-0.057691, 7.914269, 0.0], [1.302965, 1.718046, 10.561194], [1.302965, 1.718046, 13.573872], [1.302965, 1.718046, 16.58655], [1.302965, 1.718046, 19.599228], [1.490755, 9.980506, 13.573872], [1.490755, 9.980506, 16.58655], [1.490755, 9.980506, 19.599228], [4.303889, 0.982245, 12.067533], [4.303889, 0.982245, 15.080211], [4.303889, 0.982245, 18.092889], [-1.496187, 10.733077, 12.067533], [-1.496187, 10.733077, 15.080211], [-1.496187, 10.733077, 18.092889], [-1.496187, 10.733077, 0.0], [0.038806, 4.969435, 10.561194], [0.038806, 4.969435, 13.573872], [0.038806, 4.969435, 16.58655], [0.038806, 4.969435, 19.599228], [2.918058, 7.205124, 13.573872], [2.918058, 7.205124, 16.58655], [2.918058, 7.205124, 19.599228]]}, "structure_after_relaxing_A": {"symbols": ["O", "O", "O", "O", "O", "O", "O", "O", "O", "O", "O", "O", "O", "O", "O", "O", "O", "O", "O", "O", "O", "O", "O", "O", "O", "O", "O", "O", "O", "O", "O", "O", "O", "O", "O", "O", "O", "O", "O", "O", "O", "O", "Al", "Al", "Al", "Al", "Ga", "Ga", "Ga", "Ga", "Ga", "Ga", "Ga", "Ga", "Ga", "Ga", "Ga", "Ga", "Ga", "Ga", "Ga", "Ga", "Ga", "Ga", "Ga", "Ga", "Ga", "Ga", "Ga", "Ga", "O", "O", "O", "O", "O", "O", "O", "O", "O", "O", "O", "O", "O", "O", "O", "O", "O", "O", "O", "O", "O", "O", "O", "O", "O", "O", "O", "O", "O", "O", "O", "O", "O", "O", "O", "O", "O", "O", "O", "O", "O", "O", "In", "In", "In", "Al", "Al", "Al", "Al", "Al", "Al", "Al", "Al", "Al", "Al", "Al", "Ga", "Ga", "Ga", "Al", "Al", "Al", "Al", "Ga", "Ga", "Ga", "Ga", "Ga", "Ga", "Ga"], "cell": [[5.785, 0.0, 0.0], [-2.9179, 11.843862, 0.0], [0.0, 0.0, 21.105567]], "positions": [[0.183525, 1.856236, -0.067958], [0.170117, 1.95355, 2.99358], [0.157082, 1.990999, 6.034968], [0.200226, 1.86805, 9.112217], [2.769905, 2.109221, 2.99872], [2.77587, 2.116999, 6.034968], [2.749862, 2.069124, 9.091699], [0.052818, 5.980874, 0.031229], [0.02845, 5.870207, 3.021556], [0.026928, 5.853687, 6.034968], [0.055635, 5.91742, 9.018744], [2.826595, 5.911164, 3.001113], [2.831387, 5.894978, 6.034968], [2.829776, 5.920137, 9.077193], [0.059119, 9.783283, -0.042491], [0.11205, 9.782255, 3.012336], [0.114387, 9.785463, 6.034968], [0.11459, 9.798442, 9.04485], [2.717889, 9.901167, 3.000433], [2.722528, 9.902598, 6.034968], [2.724953, 9.878914, 9.072049], [4.276244, 0.047488, 1.50971], [4.29579, 0.057468, 4.526226], [4.301332, 0.058121, 7.539666], [1.589562, 3.883456, 1.500918], [1.608932, 3.893944, 4.526226], [1.599735, 3.88391, 7.5434], [1.524136, 3.7942, 10.4228], [4.115165, 4.007275, 1.536337], [4.114843, 3.992403, 4.526226], [4.113823, 3.989302, 7.515892], [-1.301667, 7.857872, 1.445096], [-1.323788, 7.848258, 4.526226], [-1.332204, 7.855779, 7.541508], [-1.271881, 7.897425, 10.610129], [1.28779, 7.981671, 1.437405], [1.297678, 7.954128, 4.526226], [1.298005, 7.965116, 7.542868], [-1.424165, 11.746815, 1.423267], [-1.413045, 11.827394, 4.526226], [-1.410421, 11.808011, 7.554332], [-1.442647, 11.7712, 10.638473], [2.937008, 4.028124, 0.065495], [2.955293, 4.041218, 3.023215], [2.962351, 4.040322, 6.034968], [2.940103, 4.021873, 8.986556], [-0.122223, 7.798567, 2.99901], [-0.109235, 7.778723, 6.034968], [-0.116083, 7.829516, 9.052096], [1.363902, 1.853643, 1.467354], [1.374997, 1.91109, 4.526226], [1.364374, 1.880879, 7.564659], [1.523841, 9.966362, 1.465279], [1.513877, 9.958215, 4.526226], [1.518139, 9.964054, 7.550365], [1.519586, 9.97038, 10.599616], [4.323936, 1.058916, -0.020845], [4.335298, 1.092575, 3.013019], [4.33982, 1.100389, 6.034968], [4.33335, 1.089737, 9.057615], [-1.46123, 10.786193, 2.994378], [-1.459147, 10.781283, 6.034968], [-1.466729, 10.786272, 9.086622], [-0.031454, 4.854672, 1.493544], [-0.02691, 4.808947, 4.526226], [-0.033347, 4.823367, 7.54618], [2.871108, 6.966093, 1.490202], [2.86665, 6.941329, 4.526226], [2.859987, 6.947291, 7.544148], [2.887135, 7.059926, 10.536205], [0.183577, 1.841041, 12.071401], [0.176498, 1.754293, 15.080211], [0.17574, 1.801326, 18.097907], [2.675655, 1.895776, 12.074754], [2.657552, 1.863103, 15.080211], [2.669531, 1.881131, 18.089945], [2.748068, 2.063177, -0.047323], [0.050687, 5.956694, 12.033277], [0.093954, 6.029705, 15.080211], [0.059043, 5.974884, 18.129549], [2.834195, 6.124629, 12.101561], [2.861644, 6.162378, 15.080211], [2.839896, 6.141112, 18.069476], [2.818516, 5.921196, -0.028686], [0.065839, 9.802415, 12.10457], [0.085771, 9.820946, 15.080211], [0.075518, 9.805054, 18.115256], [2.723168, 9.944666, 12.143158], [2.68775, 9.930282, 15.080211], [2.681587, 9.952362, 18.087857], [2.715754, 9.950423, -0.081123], [1.351715, 11.865873, 10.543496], [1.343436, 11.801522, 13.564507], [1.340262, 11.791823, 16.58655], [1.332589, 11.805376, 19.61449], [1.457492, 3.748528, 13.555391], [1.436778, 3.743588, 16.58655], [1.515217, 3.796505, 19.73108], [4.226745, 3.961182, 10.331274], [4.352653, 3.906667, 13.551229], [4.356746, 3.918207, 16.58655], [4.225219, 3.97872, 19.820733], [-1.19961, 7.920802, 13.580337], [-1.202362, 7.947504, 16.58655], [-1.237998, 7.876878, 19.605098], [1.277771, 8.004246, 10.61933], [1.27362, 8.084892, 13.579946], [1.279169, 8.095946, 16.58655], [1.280361, 8.050714, 19.599816], [-1.45746, 11.710263, 13.594384], [-1.466793, 11.677781, 16.58655], [-1.44223, 11.732432, 19.581674], [2.978146, 4.046331, 12.002889], [2.945532, 4.044222, 15.080211], [2.97002, 4.046272, 18.148391], [-0.072821, 7.864879, 12.07436], [-0.057691, 7.914269, 15.080211], [-0.073598, 7.876332, 18.111149], [-0.086733, 7.849465, -0.008146], [1.352393, 1.812476, 10.5851], [1.314577, 1.753499, 13.586109], [1.302965, 1.718046, 16.58655], [1.347762, 1.789054, 19.582707], [1.484641, 9.977732, 13.591881], [1.490755, 9.980506, 16.58655], [1.481668, 9.964348, 19.578523], [4.330424, 1.01733, 12.074863], [4.303889, 0.982245, 15.080211], [4.317549, 0.980638, 18.097827], [-1.476025, 10.760518, 12.103291], [-1.496187, 10.733077, 15.080211], [-1.495751, 10.742852, 18.096516], [-1.478707, 10.750525, -0.047954], [0.009675, 4.879126, 10.520942], [0.044001, 4.952649, 13.576667], [0.038806, 4.969435, 16.58655], [0.010222, 4.904668, 19.653269], [2.913639, 7.199456, 13.575463], [2.918058, 7.205124, 16.58655], [2.892958, 7.084213, 19.635739]]}}, "run_times": ["r²SCAN relaxation of a strained layer in the DFT code, 2 runs (20 atoms): 49 to 60 s each on 16 vCPUs (AMD EPYC, Intel Xeon).", "r²SCAN bands and permittivity of a strained layer in the DFT code, 2 runs (20 atoms): 147 to 200 s each on 16 vCPUs (Intel Xeon).", "r²SCAN, HSE06, dielectric-dependent hybrid and spin–orbit levels of a strained layer in the DFT code, 2 runs (20 atoms): 112 to 144 s each on 16 vCPUs (AMD EPYC).", "r²SCAN relaxation of the superlattice (140 atoms): 92 s on 16 vCPUs (AMD EPYC)."]}